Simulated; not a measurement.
{"step": "SiC* → C* + Si*", "face": "CoSi(100)", "about": "Part of a survey of atoms and small clusters of C, B, Si and P, some with N or O, which a precursor or co-reactant might leave in the thermal atomic layer deposition of CoSi on itself. The slab was cut from the crystal at rev-vdW-DF2's lattice (a = 4.419 Å), and is 7.5 Å thick, with its lowest 50% of atoms held and Co and Si outermost. In rev-vdW-DF2 it had the lowest surface energy, by only 1 to 3%, of 29 endings of 6 low-index faces that aren't polar, each in its smallest cell, at chemical potentials midway between those of the film's equilibria with its two neighbouring solids. In rev-vdW-DF2's tests of this slab with Cl, CO and an adatom, a finer k-mesh than the energies' moved an energy of adsorption by up to 0.008 eV (0.5%), a wider cell (where the site was the same) by 0.005 eV (0.3%), and more held layers by 0.01 eV (0.7%), where the percentages are of those energies' mean size. The clean slab has no moment in rev-vdW-DF2, but r²SCAN+rVV10 has a magnetic state that is 20 meV an atom lower, which isn't used.", "method": "Plane-wave PAW DFT in our DFT code. rev-vdW-DF2 made the structures and vibrations, from starts that learned potentials proposed, and r²SCAN+rVV10, optB88-vdW and RPBE are single points on those structures. optB88-vdW is close kin to rev-vdW-DF2, so their agreement shows little, and RPBE has no dispersion, so it binds large fragments too weakly. A star marks what is adsorbed. Each fragment is alone in its cell on a clean face, where a film that grows is crowded and rough. Energies are electronic, with no zero-point energy unless they say so. The slab is Co48Si48, with its lowest 48 atoms held, in a cell of 1.17 nm² by 22.5 Å, with a dipole correction. Its k-mesh is 2×2 shifted for structures and 3×3 for energies, which are extrapolated from a Gaussian smearing of 0.2 eV. Each energy had a search for lower electronic states. rev-vdW-DF2's also tested for a magnet, and the other methods have spin only where it found one. Wavenumbers are with the slab held still, so by the reduced mass the stretch of a bond to one of its atoms is too low, by up to about half where that atom is much the lighter. Reactants and products are each at their lowest found, and apart, from runs that aren't among those timed here. Atoms count as bonded within 1.22 times the sum of their covalent radii plus 0.1 Å, and hollows of different stacking aren't told apart.", "search": "The learned potential PET-MAD began 18 scans and 40 guesses with the bonds half made, and refined the lowest, which it also tried at 24 other places. Another learned potential climbed from 32 copies of the lowest tops. DFT tried 3 of the lowest paths, and a lower one may exist. Moves between sites and conformers are taken to be faster than the step. One calculator jumped between all these structures, which is the likely cause of any warning on its trajectory's energy.", "known_errors": ["Against 15 barriers of small molecules on Ru, Rh, Ir and NiAl, derived from measurements (three are those of functionals that match molecular beams, one of them RPBE), the mean absolute error was 0.41 eV (46% of the mean size) in rev-vdW-DF2, 0.50 (55%) in r²SCAN+rVV10, 0.35 (39%) in optB88-vdW and 0.16 (18%) in RPBE. On average rev-vdW-DF2 put the 7 from the gas 0.56 eV (77%) too low, the 5 splittings on the surface 0.29 eV (31%) too low and the 3 recombinations 0.28 eV (22%) too high. In rev-vdW-DF2, 29 differences between them of over 0.2 eV (0.87 on average) were 58% off, and 86% had the right sign. So rev-vdW-DF2 missed our pass mark (0.2 eV and 25%, with differences under 50% off and 85% right in sign). RPBE met it. Trends between faces are barely tested. No measured case had a halogen, a precursor or a large ligand, or was on Mo or a silicide.", "No measured case had B, Si, P, a bare cluster or a C–C scission, and the error in an energy of formation grows with each atom.", "A random 162 steps were searched again on PET-MAD alone, about three times as hard and from another seed. In rev-vdW-DF2 its top was over 0.1 eV lower (about 14% of a typical barrier) in 24, and that much higher in 11. Only 10 of the lower ones were converged saddles that lead to the products, and those were at most 0.5 eV lower.", "As a test of the program alone, VASP made r²SCAN+rVV10 single points on the same structures for 1099 steps of smaller fragments without spin. Its barriers differed from our DFT code's by a mean 0.004 eV (0.6% of their mean size), and by at most 0.03."], "outcome": "The top is a saddle that was converged on DFT's forces, with a negative curvature along its mode. DFT relaxations from its two sides gave the structures before and after it. Those could stop at 0.05 eV/Å, so either may be a shelf and no true minimum.", "top_above_the_reactants_eV": {"rev-vdW-DF2": 0.95, "r²SCAN+rVV10": 1.05, "optB88-vdW": 0.98, "RPBE": 0.9, "range": "0.15 eV, 15% of their mean size (0.10 eV without RPBE)"}, "reaction_energy_eV": {"rev-vdW-DF2": 0.63, "r²SCAN+rVV10": 0.74, "optB88-vdW": 0.63, "RPBE": 0.7, "range": "0.11 eV, 16% of their mean size (0.11 eV without RPBE)", "signs": "agree"}, "rates": {"about": "By transition-state theory, at kT/h over the highest in free energy of the top and the two sides, with no tunnelling, diffusion or count of equivalent paths. Where two fragments meet, a constant is per site, and is to be multiplied by both coverages. The adsorbate's atoms vibrate harmonically on a rigid slab, with imaginary modes and those under 50 cm⁻¹ raised to that, which understates the entropy of what is loosely bound.", "°C": [200, 300, 400], "forward": {"rev-vdW-DF2_zero_point_change_to_the_top_eV": -0.02, "rev-vdW-DF2_prefactor_over_the_top_at_300_°C_per_s": "3.5e+12", "log10_rate_constant_per_s": {"rev-vdW-DF2": [2.6, 4.4, 5.6], "r²SCAN+rVV10": [1.5, 3.5, 4.8], "optB88-vdW": [2.2, 4.1, 5.3], "RPBE": [3.2, 4.8, 6.0], "range": [1.7, 1.3, 1.2], "range_without_RPBE": [1.1, 0.9, 0.8]}}, "backward": {"rev-vdW-DF2_zero_point_change_to_the_top_eV": -0.02, "rev-vdW-DF2_prefactor_over_the_top_at_300_°C_per_s": "3.4e+12", "log10_rate_constant_per_s": {"rev-vdW-DF2": [9.3, 9.9, 10.3], "r²SCAN+rVV10": [9.4, 9.9, 10.3], "optB88-vdW": [8.9, 9.6, 10.0], "RPBE": [10.6, 10.9, 11.2], "range": [1.7, 1.3, 1.2], "range_without_RPBE": [0.5, 0.3, 0.3]}}}, "in_rev-vdW-DF2": {"apart": {"SiC*": "C to 2 Co and 2 Si; Si to 2 Co and 2 Si", "C*": "C to 3 Co and 2 Si", "Si*": "Si to 3 Co and 2 Si"}, "along_the_path": {"before": {"eV_against_the_top_on_the_structures_mesh": -0.78, "parting_C1–Si2_Å": 1.87, "bonded": "C to 2 Co and 2 Si; Si to 2 Co and 2 Si"}, "top": {"eV_against_the_top_on_the_structures_mesh": 0.0, "parting_C1–Si2_Å": 2.88, "bonded": "C to 2 Co and 2 Si; Si to 2 Co and 3 Si"}, "after": {"eV_against_the_top_on_the_structures_mesh": -0.21, "parting_C1–Si2_Å": 4.0, "bonded": "C to 2 Co and 2 Si; Si to 3 Co and 1 Si"}}, "at_the_top": {"bonds_to_the_slab_Å": {"C1–Si(s)": [1.81, 1.85], "C1–Co(s)": [1.96, 2.08], "Si2–Co(s)": [2.36, 2.36], "Si2–Si(s)": [2.61, 2.66, 2.74]}, "bader_charge_e": -1.56, "bader_charges_e": {"C1": -1.82, "Si2": 0.26}, "work_function_eV": {"clean": 4.79, "with_it": 4.92}, "d_band_centre_of_the_bonded_atoms_when_clean_eV": -1.2, "largest_move_of_a_slab_atom_Å": 0.41, "wavenumbers_cm-1": "81i 185 271 361 459 745", "structure_Å": "C1 0.00 0.00 0.43; Si2 0.82 -2.62 1.28; Co(s) -1.69 -0.16 -0.77; Si(s) 0.37 -1.21 -0.93; Si(s) -0.25 1.78 0.20; Co(s) 1.86 0.38 -0.03; Co(s) 1.36 -3.29 -0.91; Si(s) 2.97 -1.73 0.10; Si(s) -0.24 -4.82 0.05; Co(s) -1.16 -2.68 0.00"}}, "notes_on_the_results": {"doubts": ["C* moves an atom of the slab by 0.83 Å, so it doesn't simply lie on the face as that was cut."]}, "run_times": ["a search for a fragment's poses with the learned potential PET-MAD (98 atoms): 173 s on 16 vCPUs (AMD EPYC).", "a search for a step's saddles with the learned potential PET-MAD (98 atoms): 649 s on 16 vCPUs (Intel Xeon).", "rev-vdW-DF2 search for a saddle and its ends in our DFT code, with the learned potential PET-MAD choosing the steps (98 atoms): 601 s on 16 vCPUs (AMD EPYC).", "rev-vdW-DF2 relaxation of a slab in our DFT code (96 atoms): 26 s on 16 vCPUs (AMD EPYC).", "rev-vdW-DF2 single point on a slab in our DFT code, with a search for lower electronic states, 3 runs (96 to 98 atoms): 20 to 442 s each on 16 vCPUs (AMD EPYC).", "r²SCAN+rVV10 single point on a slab in our DFT code, with a search for lower electronic states, 2 runs (96 to 98 atoms): 140 to 1,292 s each on 16 vCPUs (AMD EPYC, Intel Xeon).", "optB88-vdW single point on a slab in our DFT code, with a search for lower electronic states, 2 runs (96 to 98 atoms): 38 to 52 s each on 16 vCPUs (AMD EPYC).", "RPBE single point on a slab in our DFT code, with a search for lower electronic states, 2 runs (96 to 98 atoms): 33 to 41 s each on 16 vCPUs (AMD EPYC).", "searches for saddles and their ends with a learned potential, and not DFT (98 atoms): 17 s on one shared H100.", "rev-vdW-DF2 force constants of an adsorbate by finite differences in our DFT code (98 atoms): 335 s on 16 vCPUs (Intel Xeon)."]}